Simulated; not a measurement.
{"material": "amorphous SiO₂/largely crystalline HfO₂ with an oxide layer of Po", "family": "dipole layers between amorphous silica and largely crystalline hafnia", "design": {"dopant": "Po", "codopant": null, "share": 50}, "added_cations_1e14_per_cm2": {"Po": 7.26}, "method": "Learned potentials made this structure. NEP89 quenched the two films, and PET-MAD relaxed them, and then, with every mass set to 25 u, melted the middle of the stack at 5000 K, held it at 3200 K for 4.5 ps, cooled it to 1400 K in 9 ps and then to 100 K, and relaxed it. r²SCAN at 500 eV (PAW, Γ point, dipole correction) then relaxed it for up to 12 steps, towards 0.12 eV/Å. Atoms tagged 0 stayed where the potentials put them, and those tagged 2 moved as one body. The undoped stacks' and crystalline oxides' values were calculated beforehand in the DFT code, with the same PAW files. A threshold shift is the vacuum step of a blank, which is the same stack with a layer of HfO₂, less this stack's.", "check_against_measurements": "This method missed its check: for six elements, differences between mean shifts were 0.32 V off, where 0.25 was allowed and predicting no change gives 0.44. That supports a large change's direction, and not its size. The other quantities are unchecked. No measured shift was compared for Po.", "limits": "There is no silicon channel, gate metal or fixed charge, and the layer was put at the interface by hand. The potentials have no explicit long-range electrostatics. PET-MAD's energies favour large dipoles more than r²SCAN's do, so it probably exaggerates differences between layers. The slab's free faces can set its gap. The melt's height is fixed by an assumed volume for each oxide, which the added thickness mostly repeats.", "note": "This is one small glass. Its step scatters from glass to glass by 0.6 to 1.2 V, depending on the layer, so only the mean of many is a prediction. A state's shares are as the DFT code divides it among the atoms, and another division would give other shares.", "zero_of_the_shifts": "The blank only adds HfO₂ to HfO₂, which should shift nothing, yet its vacuum step lies 0.26 ± 0.05 V from that of the stack with no layer, for an unknown cause. So the zero of these shifts is unsure by about that much, and those from the blank were mostly more negative than the measured ones.", "threshold_shift_of_all_cells_V": {"mean": -0.785, "standard_error": 0.059, "cells": 126, "mean_from_the_stack_with_no_layer": -0.517}, "r2SCAN": {"vacuum_step_hafnia_less_silica_eV": -0.366, "slab_gap_eV": 2.457, "highest_filled_state_shares": {"Si": 0.01, "O": 0.92, "Hf": 0.03, "Po": 0.04}, "lowest_empty_state_shares": {"Si": 0.04, "O": 0.43, "Hf": 0.0, "Po": 0.53}, "threshold_shift_V": -0.875, "largest_force_left_eV_per_angstrom": 0.112, "dopants": {"Po": {"effective_coordination_number": 4.39, "oxygen_bond_angstrom": 2.137, "share_of_its_oxygens_on_Si": 0.39, "share_of_its_oxygens_on_Hf": 0.54}}, "Si_O_Si_bridges": 41, "oxygens_on_one_Si": 14, "O_O_bonds": 0}, "structure_from_the_learned_potentials": {"cell_angstrom": [10.5, 10.5, 30.0], "elements": "Si Si O O O O Si Si O Si Si Si O O Si O O O O O Si Si Si O Si Si O O Si Si O Si O O O O O Si Si O O O O O O O O O O O Si O Si O O O Si O O O Si O O O O O O O O Si Si O O O O O Hf Hf Hf O O O Hf O O O O O Hf O Hf O Hf O O O O Hf O O Hf O Hf Hf Hf O O Hf Hf O Hf O O O O O Hf O O O O O Hf Hf Hf O Hf O Hf O O O O O O Hf O O O O O Hf O Hf O O Po O O O O Po O O Po Po O O O O O O Po Po O O Po Po", "tags": "111011101000100000101010100111110001000011100110010010100101111001100101112111111212122221212121122212221112112222121112212121122211112222221121111111111111111111111111", "positions_angstrom": [[2.074, 9.653, 15.542], [8.056, 1.116, 9.426], [1.836, 5.674, 9.788], [2.651, 1.291, 7.464], [10.015, 8.803, 11.608], [7.734, 9.241, 12.791], [3.631, 10.155, 12.784], [8.625, 1.405, 6.355], [8.757, 6.697, 12.415], [2.862, 2.906, 7.395], [1.826, 6.92, 8.748], [10.411, 3.842, 6.305], [5.979, 8.235, 14.475], [6.499, 3.457, 7.628], [7.624, 4.631, 7.672], [4.256, 3.054, 6.474], [7.015, 5.874, 6.849], [8.949, 10.359, 5.932], [5.606, 2.778, 15.083], [7.37, 8.236, 5.807], [8.488, 8.168, 11.832], [3.783, 0.12, 7.502], [2.801, 4.444, 10.202], [3.461, 9.398, 6.471], [6.438, 9.573, 13.748], [7.291, 8.768, 9.013], [8.755, 1.414, 7.998], [0.017, 4.911, 13.496], [2.59, 6.794, 15.843], [7.707, 4.008, 10.551], [0.859, 7.602, 18.967], [5.059, 4.467, 12.063], [2.096, 7.242, 5.602], [6.136, 8.044, 8.123], [7.091, 1.838, 5.869], [3.355, 7.621, 18.815], [9.135, 4.276, 7.218], [0.604, 6.722, 6.089], [6.324, 7.329, 6.659], [3.176, 3.6, 8.854], [10.461, 9.501, 17.691], [9.6, 5.303, 16.161], [7.439, 2.455, 10.094], [7.843, 4.937, 9.236], [9.776, 2.42, 5.723], [7.654, 8.07, 10.43], [1.672, 8.307, 9.538], [1.421, 3.504, 6.888], [3.222, 7.095, 7.925], [9.0, 4.189, 11.52], [3.409, 7.758, 6.446], [8.639, 8.682, 8.054], [9.05, 5.143, 12.863], [4.869, 7.239, 5.938], [3.142, 9.212, 11.528], [10.0, 7.893, 5.824], [8.78, 8.806, 6.405], [1.437, 0.223, 10.183], [7.026, 10.352, 9.261], [6.52, 4.578, 11.443], [3.07, 2.639, 12.456], [2.162, 3.382, 11.303], [8.847, 5.847, 20.598], [5.224, 0.85, 7.278], [3.758, 9.966, 8.963], [1.81, 6.017, 17.042], [4.078, 5.123, 10.922], [0.204, 5.249, 5.468], [0.657, 6.54, 7.706], [2.588, 9.539, 10.032], [5.748, 2.313, 6.756], [9.21, 0.714, 10.492], [8.789, 7.305, 18.646], [6.098, 2.437, 20.917], [7.866, 2.429, 24.526], [6.155, 9.335, 20.83], [7.35, 5.748, 19.109], [4.715, 4.23, 20.409], [4.739, 7.614, 20.344], [3.1, 9.819, 14.265], [6.983, 5.804, 16.869], [2.616, 5.934, 24.52], [2.246, 9.314, 18.951], [10.307, 2.432, 24.469], [9.725, 2.736, 15.489], [7.868, 5.928, 24.521], [2.609, 9.433, 24.524], [10.261, 7.684, 22.512], [9.012, 7.681, 24.099], [7.884, 4.738, 13.921], [6.425, 9.429, 22.999], [3.568, 2.577, 20.499], [9.013, 0.678, 24.101], [0.889, 5.906, 20.879], [7.538, 4.175, 22.709], [3.599, 5.962, 20.726], [0.47, 1.485, 18.306], [3.759, 0.68, 24.099], [5.011, 0.679, 22.514], [7.54, 0.676, 22.713], [6.079, 7.63, 16.366], [5.012, 7.678, 22.512], [3.759, 7.682, 24.096], [3.762, 4.181, 24.1], [10.133, 0.758, 20.363], [8.926, 9.353, 20.56], [0.902, 4.224, 18.898], [1.176, 5.934, 22.993], [9.991, 7.571, 20.426], [4.154, 7.025, 16.141], [6.426, 5.928, 22.998], [7.539, 7.68, 22.711], [5.011, 4.179, 22.516], [10.263, 0.68, 22.513], [3.665, 9.386, 20.523], [10.308, 5.933, 24.466], [2.163, 5.918, 19.163], [8.841, 2.413, 20.696], [3.472, 4.392, 18.763], [2.289, 7.684, 22.705], [2.29, 0.683, 22.707], [2.734, 9.76, 16.978], [6.424, 2.426, 22.999], [7.351, 2.446, 19.273], [1.173, 9.433, 22.994], [0.877, 2.369, 20.817], [2.302, 2.677, 18.66], [10.303, 9.433, 24.468], [1.176, 2.432, 22.996], [2.614, 2.433, 24.525], [8.596, 4.056, 18.748], [5.232, 10.157, 12.776], [0.95, 9.618, 20.692], [6.107, 4.094, 18.949], [5.05, 9.429, 24.466], [9.012, 4.177, 24.096], [5.056, 2.429, 24.473], [5.058, 5.933, 24.472], [7.861, 9.429, 24.532], [2.29, 4.182, 22.709], [6.17, 5.923, 20.837], [10.025, 4.105, 20.361], [10.262, 4.178, 22.51], [4.493, 0.776, 20.448], [8.182, 8.3, 16.141], [5.937, 0.764, 19.011], [9.876, 7.607, 16.909], [2.745, 2.831, 16.704], [4.904, 5.064, 13.534], [1.63, 8.068, 15.399], [7.226, 1.958, 17.108], [7.319, 9.501, 19.109], [2.821, 1.038, 12.395], [6.794, 0.292, 14.779], [7.891, 4.097, 15.877], [0.745, 4.276, 15.335], [5.94, 9.481, 17.091], [6.059, 7.404, 18.731], [8.613, 0.742, 18.878], [2.419, 5.716, 14.624], [0.798, 0.153, 15.29], [2.747, 3.136, 13.97], [0.147, 0.216, 11.737], [9.845, 0.775, 16.746], [2.982, 0.75, 19.029], [4.621, 2.881, 12.095], [5.623, 0.96, 16.365], [4.098, 4.138, 15.294]]}, "structure_after_r2SCAN": {"cell_angstrom": [10.5, 10.5, 30.0], "elements": "Si Si O O O O Si Si O Si Si Si O O Si O O O O O Si Si Si O Si Si O O Si Si O Si O O O O O Si Si O O O O O O O O O O O Si O Si O O O Si O O O Si O O O O O O O O Si Si O O O O O Hf Hf Hf O O O Hf O O O O O Hf O Hf O Hf O O O O Hf O O Hf O Hf Hf Hf O O Hf Hf O Hf O O O O O Hf O O O O O Hf Hf Hf O Hf O Hf O O O O O O Hf O O O O O Hf O Hf O O Po O O O O Po O O Po Po O O O O O O Po Po O O Po Po", "tags": "111011101000100000101010100111110001000011100110010010100101111001100101112111111212122221212121122212221112112222121112212121122211112222221121111111111111111111111111", "positions_angstrom": [[2.091, 9.64, 15.23], [8.042, 1.124, 9.426], [1.84, 5.687, 9.789], [2.651, 1.291, 7.464], [10.084, 8.726, 11.471], [7.89, 9.276, 12.678], [3.729, 10.146, 12.588], [8.625, 1.405, 6.355], [8.803, 6.656, 12.376], [2.862, 2.906, 7.395], [1.826, 6.92, 8.748], [10.411, 3.842, 6.305], [6.019, 8.203, 14.149], [6.499, 3.457, 7.628], [7.624, 4.631, 7.672], [4.256, 3.054, 6.474], [7.015, 5.874, 6.849], [8.949, 10.359, 5.932], [5.668, 2.9, 15.066], [7.37, 8.236, 5.807], [8.561, 8.111, 11.752], [3.783, 0.12, 7.502], [2.817, 4.465, 10.191], [3.461, 9.398, 6.471], [6.496, 9.578, 13.499], [7.291, 8.768, 9.013], [8.755, 1.414, 7.998], [0.039, 4.829, 13.405], [2.587, 6.772, 15.465], [7.702, 3.993, 10.529], [0.782, 7.517, 18.616], [5.092, 4.526, 12.022], [2.096, 7.242, 5.602], [6.136, 8.044, 8.123], [7.091, 1.838, 5.869], [3.304, 7.573, 18.479], [9.135, 4.276, 7.218], [0.604, 6.722, 6.089], [6.324, 7.329, 6.659], [3.176, 3.6, 8.854], [10.498, 9.478, 17.428], [9.593, 5.338, 15.99], [7.387, 2.455, 10.065], [7.843, 4.937, 9.236], [9.776, 2.42, 5.723], [7.662, 8.023, 10.397], [1.624, 8.33, 9.464], [1.421, 3.504, 6.888], [3.222, 7.095, 7.925], [9.028, 4.129, 11.445], [3.409, 7.758, 6.446], [8.639, 8.682, 8.054], [9.076, 5.08, 12.785], [4.869, 7.239, 5.938], [3.098, 9.147, 11.458], [10.0, 7.893, 5.824], [8.78, 8.806, 6.405], [1.406, 0.216, 10.146], [7.026, 10.352, 9.261], [6.553, 4.65, 11.409], [3.152, 2.623, 12.356], [2.196, 3.394, 11.271], [8.781, 5.778, 20.242], [5.224, 0.85, 7.278], [3.758, 9.966, 8.963], [1.782, 6.047, 16.697], [4.1, 5.164, 10.88], [0.204, 5.249, 5.468], [0.657, 6.54, 7.706], [2.55, 9.539, 9.979], [5.748, 2.313, 6.756], [9.199, 0.752, 10.501], [8.734, 7.275, 18.303], [6.045, 2.366, 20.551], [7.804, 2.374, 24.169], [6.081, 9.346, 20.442], [7.29, 5.698, 18.775], [4.672, 4.175, 20.063], [4.671, 7.579, 20.016], [3.27, 9.889, 14.107], [6.931, 5.775, 16.563], [2.554, 5.878, 24.163], [2.169, 9.257, 18.628], [10.245, 2.376, 24.112], [9.778, 2.696, 15.405], [7.806, 5.872, 24.164], [2.547, 9.377, 24.166], [10.199, 7.629, 22.155], [8.95, 7.625, 23.742], [7.903, 4.646, 13.812], [6.363, 9.373, 22.642], [3.518, 2.525, 20.175], [8.951, 0.622, 23.744], [0.827, 5.84, 20.522], [7.476, 4.12, 22.352], [3.544, 5.914, 20.39], [0.394, 1.472, 17.994], [3.697, 0.625, 23.742], [4.949, 0.624, 22.157], [7.478, 0.621, 22.356], [6.061, 7.602, 16.032], [4.95, 7.623, 22.155], [3.697, 7.626, 23.739], [3.7, 4.126, 23.744], [10.065, 0.696, 20.023], [8.825, 9.246, 20.206], [0.831, 4.205, 18.508], [1.114, 5.878, 22.636], [9.929, 7.506, 20.097], [4.143, 6.978, 15.807], [6.364, 5.872, 22.641], [7.477, 7.625, 22.354], [4.949, 4.124, 22.159], [10.201, 0.625, 22.156], [3.581, 9.322, 20.209], [10.246, 5.877, 24.109], [2.124, 5.876, 18.844], [8.79, 2.375, 20.34], [3.413, 4.346, 18.434], [2.227, 7.629, 22.348], [2.229, 0.628, 22.35], [2.695, 9.712, 16.686], [6.363, 2.371, 22.642], [7.303, 2.369, 18.931], [1.111, 9.378, 22.637], [0.829, 2.325, 20.428], [2.226, 2.613, 18.435], [10.241, 9.378, 24.111], [1.114, 2.377, 22.639], [2.552, 2.377, 24.168], [8.54, 3.995, 18.347], [5.326, 10.112, 12.461], [0.86, 9.548, 20.337], [6.058, 4.031, 18.571], [4.988, 9.373, 24.109], [8.951, 4.122, 23.739], [4.994, 2.373, 24.116], [4.996, 5.877, 24.115], [7.799, 9.374, 24.174], [2.228, 4.127, 22.352], [6.107, 5.864, 20.472], [9.975, 4.055, 20.002], [10.2, 4.123, 22.154], [4.444, 0.707, 20.103], [8.142, 8.366, 15.953], [5.82, 0.767, 18.589], [9.862, 7.601, 16.621], [2.718, 2.758, 16.481], [4.936, 5.1, 13.495], [1.684, 8.061, 14.98], [7.27, 1.831, 16.794], [7.271, 9.399, 18.745], [2.956, 1.028, 12.182], [6.755, 0.31, 14.526], [7.881, 4.024, 15.758], [0.755, 4.286, 15.265], [5.824, 9.429, 16.764], [6.057, 7.404, 18.424], [8.559, 0.658, 18.561], [2.396, 5.615, 14.344], [0.781, 0.08, 14.93], [2.819, 3.026, 13.881], [0.118, 0.137, 11.673], [9.818, 0.724, 16.445], [2.894, 0.683, 18.738], [4.694, 2.931, 12.01], [5.585, 0.915, 16.139], [4.06, 4.124, 15.205]]}, "run_times": ["melt and quench of 2 cells with the learned potential PET-MAD, 64 runs (168 atoms): 2,073 to 5,626 s each on 4 vCPUs (AMD EPYC, Intel Xeon).", "r²SCAN relaxation, 128 runs (168 atoms): 518 to 2,267 s each on 16 vCPUs (AMD EPYC, Intel Xeon).", "HSE06 single point, 4 runs (168 atoms): 678 to 897 s each on 16 vCPUs (AMD EPYC)."]}